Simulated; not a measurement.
{"material": "amorphous SiO₂/largely crystalline HfO₂ with an oxide layer of 75% Li and 25% W", "family": "dipole layers between amorphous silica and largely crystalline hafnia", "design": {"dopant": "Li", "codopant": "W", "share": 25}, "added_cations_1e14_per_cm2": {"Li": 5.44, "W": 1.81}, "method": "Learned potentials made this structure. NEP89 quenched the two films, and PET-MAD relaxed them, and then, with every mass set to 25 u, melted the middle of the stack at 5000 K, held it at 3200 K for 4.5 ps, cooled it to 1400 K in 9 ps and then to 100 K, and relaxed it. r²SCAN at 500 eV (PAW, Γ point, dipole correction) then relaxed it for up to 12 steps, towards 0.12 eV/Å. Atoms tagged 0 stayed where the potentials put them, and those tagged 2 moved as one body. The undoped stacks' and crystalline oxides' values were calculated beforehand in the DFT code, with the same PAW files. A threshold shift is the vacuum step of a blank, which is the same stack with a layer of HfO₂, less this stack's.", "check_against_measurements": "This method missed its check: for six elements, differences between mean shifts were 0.32 V off, where 0.25 was allowed and predicting no change gives 0.44. That supports a large change's direction, and not its size. The other quantities are unchecked. No measured shift was compared for Li. No measured shift was compared for W.", "limits": "There is no silicon channel, gate metal or fixed charge, and the layer was put at the interface by hand. The potentials have no explicit long-range electrostatics. PET-MAD's energies favour large dipoles more than r²SCAN's do, so it probably exaggerates differences between layers. The slab's free faces can set its gap. The melt's height is fixed by an assumed volume for each oxide, which the added thickness mostly repeats.", "note": "This is one small glass. Its step scatters from glass to glass by 0.6 to 1.2 V, depending on the layer, so only the mean of many is a prediction. A state's shares are as the DFT code divides it among the atoms, and another division would give other shares.", "zero_of_the_shifts": "The blank only adds HfO₂ to HfO₂, which should shift nothing, yet its vacuum step lies 0.26 ± 0.05 V from that of the stack with no layer, for an unknown cause. So the zero of these shifts is unsure by about that much, and those from the blank were mostly more negative than the measured ones.", "threshold_shift_of_all_cells_V": {"mean": -0.741, "standard_error": 0.079, "cells": 127, "mean_from_the_stack_with_no_layer": -0.474}, "r2SCAN": {"vacuum_step_hafnia_less_silica_eV": -1.309, "slab_gap_eV": 2.977, "highest_filled_state_shares": {"Si": 0.03, "O": 0.95, "Hf": 0.0, "W": 0.0, "Li": 0.01}, "lowest_empty_state_shares": {"Si": 0.02, "O": 0.39, "Hf": 0.02, "W": 0.57, "Li": 0.0}, "threshold_shift_V": 0.069, "largest_force_left_eV_per_angstrom": 0.116, "dopants": {"Li": {"effective_coordination_number": 3.09, "oxygen_bond_angstrom": 1.985, "share_of_its_oxygens_on_Si": 0.52, "share_of_its_oxygens_on_Hf": 0.67}, "W": {"effective_coordination_number": 4.25, "oxygen_bond_angstrom": 1.807, "share_of_its_oxygens_on_Si": 0.44, "share_of_its_oxygens_on_Hf": 0.33}}, "Si_O_Si_bridges": 39, "oxygens_on_one_Si": 18, "O_O_bonds": 0}, "structure_from_the_learned_potentials": {"cell_angstrom": [10.5, 10.5, 28.0], "elements": "Si Si O O O O Si Si O Si Si Si O O Si O O O O O Si Si Si O Si Si O O Si Si O Si O O O O O Si Si O O O O O O O O O O O Si O Si O O O Si O O O Si O O O O O O O O Si Si O O O O O Hf Hf Hf O O O Hf O O O O O Hf O Hf O Hf O O O O Hf O O Hf O Hf Hf Hf O O Hf Hf O Hf O O O O O Hf O O O O O Hf Hf Hf O Hf O Hf O O O O O O Hf O O O O O Hf O Hf W O O Li O O Li W O O Li Li O O O Li Li", "tags": "11101110100010000010101010011111000100001110011001001010010111100110010111211111121212222121212112221222111211222212111221212112221111222222112111111111111111111", "positions_angstrom": [[9.876, 1.617, 8.887], [3.697, 10.168, 10.17], [1.713, 5.567, 9.366], [2.651, 1.291, 7.086], [3.672, 8.809, 11.08], [6.206, 2.826, 12.664], [10.238, 6.401, 16.164], [8.625, 1.405, 5.977], [7.222, 7.386, 12.58], [2.862, 2.906, 7.017], [1.826, 6.92, 8.37], [10.411, 3.842, 5.927], [2.0, 3.412, 10.934], [6.499, 3.457, 7.25], [7.624, 4.631, 7.294], [4.256, 3.054, 6.096], [7.015, 5.874, 6.47], [8.949, 10.359, 5.554], [9.192, 6.463, 11.161], [7.37, 8.236, 5.429], [6.527, 0.976, 10.052], [3.783, 0.12, 7.124], [1.784, 3.867, 9.397], [3.461, 9.398, 6.093], [7.647, 6.807, 11.086], [7.291, 8.768, 8.635], [8.755, 1.414, 7.62], [7.789, 2.944, 14.484], [6.324, 3.619, 14.048], [7.171, 4.2, 10.164], [8.275, 3.94, 11.291], [1.505, 6.219, 13.809], [2.096, 7.242, 5.224], [6.136, 8.044, 7.745], [7.091, 1.838, 5.491], [4.654, 7.102, 12.935], [9.135, 4.276, 6.84], [0.604, 6.722, 5.711], [6.324, 7.329, 6.281], [3.176, 3.6, 8.475], [7.136, 0.675, 11.512], [9.136, 1.642, 10.288], [2.157, 0.154, 10.433], [7.843, 4.937, 8.858], [9.776, 2.42, 5.345], [7.397, 8.03, 10.04], [1.379, 8.232, 9.262], [1.421, 3.504, 6.51], [3.222, 7.095, 7.547], [6.509, 5.596, 10.793], [3.409, 7.758, 6.068], [8.639, 8.682, 7.676], [6.144, 6.82, 13.622], [4.869, 7.239, 5.56], [2.179, 2.803, 13.598], [10.0, 7.893, 5.446], [8.78, 8.806, 6.027], [0.176, 0.156, 8.801], [7.026, 10.352, 8.883], [6.562, 2.655, 9.799], [1.321, 3.505, 12.43], [6.394, 5.267, 13.934], [0.497, 2.908, 8.875], [5.224, 0.85, 6.9], [3.758, 9.966, 8.585], [5.07, 3.422, 15.08], [0.098, 9.244, 11.195], [0.204, 5.249, 5.09], [0.657, 6.54, 7.328], [0.945, 9.729, 9.848], [5.748, 2.313, 6.378], [4.896, 0.717, 10.45], [2.383, 3.009, 16.433], [6.001, 7.502, 17.52], [8.096, 2.473, 22.904], [10.289, 3.055, 12.521], [4.643, 6.735, 18.783], [8.472, 2.503, 16.374], [3.616, 4.381, 15.972], [7.638, 1.009, 17.307], [9.399, 0.568, 13.082], [2.846, 5.978, 22.898], [7.952, 7.409, 18.326], [0.038, 2.476, 22.847], [6.148, 7.795, 14.913], [8.098, 5.972, 22.899], [2.84, 9.477, 22.902], [10.492, 7.729, 20.89], [9.243, 7.725, 22.477], [9.639, 8.642, 14.082], [6.656, 9.473, 21.377], [1.374, 2.618, 19.17], [9.244, 0.722, 22.479], [6.563, 5.971, 19.301], [7.769, 4.22, 21.087], [1.762, 7.672, 12.972], [6.816, 9.513, 19.241], [3.99, 0.724, 22.477], [5.242, 0.723, 20.892], [7.771, 0.721, 21.091], [1.542, 1.637, 15.189], [5.242, 7.722, 20.89], [3.99, 7.726, 22.474], [3.992, 4.225, 22.478], [5.984, 0.675, 18.429], [3.51, 7.973, 17.817], [9.21, 3.072, 18.356], [1.406, 5.978, 21.371], [4.739, 8.583, 16.286], [3.345, 8.472, 14.838], [6.656, 5.972, 21.376], [7.77, 7.724, 21.089], [5.242, 4.223, 20.894], [10.493, 0.724, 20.891], [0.747, 7.501, 16.792], [0.039, 5.977, 22.844], [0.257, 4.328, 18.685], [1.364, 6.024, 19.247], [4.172, 5.051, 17.827], [2.52, 7.728, 21.083], [2.521, 0.727, 21.086], [1.616, 9.634, 19.24], [6.655, 2.47, 21.377], [8.374, 2.185, 12.165], [1.404, 9.478, 21.372], [6.507, 2.569, 19.285], [2.292, 0.952, 18.465], [0.034, 9.478, 22.846], [1.407, 2.476, 21.374], [2.845, 2.477, 22.903], [8.705, 6.955, 16.457], [2.697, 5.716, 14.794], [0.079, 4.945, 16.801], [1.269, 5.172, 12.588], [5.281, 9.473, 22.844], [9.243, 4.222, 22.474], [5.287, 2.473, 22.851], [5.289, 5.977, 22.85], [8.091, 9.473, 22.91], [2.521, 4.226, 21.087], [9.053, 5.753, 18.898], [7.579, 4.206, 18.741], [10.493, 4.222, 20.889], [0.77, 7.926, 18.681], [3.577, 8.567, 13.026], [2.021, 0.373, 16.652], [7.253, 4.064, 16.881], [8.094, 8.041, 14.995], [4.419, 10.088, 13.17], [1.456, 10.406, 13.789], [5.404, 1.13, 12.422], [10.487, 9.711, 13.029], [10.229, 1.94, 15.68], [5.211, 10.331, 16.798], [0.359, 7.039, 10.886], [9.609, 4.931, 12.078], [4.11, 1.562, 18.569], [9.421, 8.689, 18.593], [0.072, 6.271, 14.573], [8.768, 10.448, 19.093], [4.478, 3.383, 19.177]]}, "structure_after_r2SCAN": {"cell_angstrom": [10.5, 10.5, 28.0], "elements": "Si Si O O O O Si Si O Si Si Si O O Si O O O O O Si Si Si O Si Si O O Si Si O Si O O O O O Si Si O O O O O O O O O O O Si O Si O O O Si O O O Si O O O O O O O O Si Si O O O O O Hf Hf Hf O O O Hf O O O O O Hf O Hf O Hf O O O O Hf O O Hf O Hf Hf Hf O O Hf Hf O Hf O O O O O Hf O O O O O Hf Hf Hf O Hf O Hf O O O O O O Hf O O O O O Hf O Hf W O O Li O O Li W O O Li Li O O O Li Li", "tags": "11101110100010000010101010011111000100001110011001001010010111100110010111211111121212222121212112221222111211222212111221212112221111222222112111111111111111111", "positions_angstrom": [[9.939, 1.562, 8.849], [3.781, 10.173, 10.174], [1.711, 5.555, 9.368], [2.651, 1.291, 7.086], [3.885, 8.812, 11.058], [6.5, 2.828, 12.654], [10.834, 6.406, 16.12], [8.625, 1.405, 5.977], [7.634, 7.387, 12.566], [2.862, 2.906, 7.017], [1.826, 6.92, 8.37], [10.411, 3.842, 5.927], [2.118, 3.305, 10.849], [6.499, 3.457, 7.25], [7.624, 4.631, 7.294], [4.256, 3.054, 6.096], [7.015, 5.874, 6.47], [8.949, 10.359, 5.554], [9.451, 6.408, 11.03], [7.37, 8.236, 5.429], [6.588, 0.97, 10.073], [3.783, 0.12, 7.124], [1.793, 3.848, 9.375], [3.461, 9.398, 6.093], [7.913, 6.789, 11.046], [7.291, 8.768, 8.635], [8.755, 1.414, 7.62], [8.228, 3.002, 14.346], [6.726, 3.635, 14.02], [7.343, 4.171, 10.208], [8.566, 3.855, 11.191], [1.928, 6.078, 13.74], [2.096, 7.242, 5.224], [6.136, 8.044, 7.745], [7.091, 1.838, 5.491], [5.078, 7.19, 12.822], [9.135, 4.276, 6.84], [0.604, 6.722, 5.711], [6.324, 7.329, 6.281], [3.176, 3.6, 8.475], [7.219, 0.636, 11.514], [9.274, 1.491, 10.283], [2.232, 0.116, 10.47], [7.843, 4.937, 8.858], [9.776, 2.42, 5.345], [7.507, 7.983, 10.01], [1.434, 8.216, 9.295], [1.421, 3.504, 6.51], [3.222, 7.095, 7.547], [6.766, 5.554, 10.927], [3.409, 7.758, 6.068], [8.639, 8.682, 7.676], [6.51, 6.83, 13.559], [4.869, 7.239, 5.56], [2.536, 2.664, 13.454], [10.0, 7.893, 5.446], [8.78, 8.806, 6.027], [0.29, 0.128, 8.732], [7.026, 10.352, 8.883], [6.697, 2.647, 9.836], [1.558, 3.374, 12.382], [6.723, 5.271, 13.883], [0.5, 2.899, 8.845], [5.224, 0.85, 6.9], [3.758, 9.966, 8.585], [5.546, 3.371, 15.113], [0.148, 9.299, 11.197], [0.204, 5.249, 5.09], [0.657, 6.54, 7.328], [1.014, 9.727, 9.845], [5.748, 2.313, 6.378], [4.952, 0.765, 10.429], [2.943, 2.853, 16.418], [6.573, 7.545, 17.541], [8.905, 2.43, 22.79], [10.532, 2.924, 12.516], [5.325, 6.648, 18.75], [9.078, 2.541, 16.177], [4.086, 4.319, 15.972], [8.151, 1.072, 16.991], [9.417, 0.524, 13.253], [3.655, 5.935, 22.784], [8.696, 7.479, 18.371], [0.846, 2.433, 22.733], [6.554, 7.721, 14.905], [8.907, 5.929, 22.785], [3.648, 9.434, 22.788], [11.3, 7.686, 20.776], [10.051, 7.682, 22.363], [9.946, 8.502, 14.009], [7.464, 9.43, 21.263], [2.106, 2.589, 19.073], [10.052, 0.679, 22.365], [7.282, 5.935, 19.198], [8.578, 4.177, 20.973], [2.196, 7.514, 12.92], [7.692, 9.474, 19.112], [4.798, 0.681, 22.363], [6.051, 0.68, 20.778], [8.58, 0.678, 20.977], [2.114, 1.483, 15.068], [6.051, 7.679, 20.776], [4.799, 7.683, 22.36], [4.801, 4.182, 22.364], [6.733, 0.632, 18.315], [4.01, 7.812, 17.832], [9.911, 3.042, 18.168], [2.215, 5.935, 21.257], [5.212, 8.514, 16.296], [3.816, 8.343, 14.826], [7.465, 5.929, 21.262], [8.579, 7.681, 20.975], [6.051, 4.18, 20.78], [11.302, 0.681, 20.777], [1.414, 7.495, 16.629], [0.848, 5.934, 22.73], [0.953, 4.294, 18.598], [2.137, 5.967, 19.129], [4.818, 4.984, 17.753], [3.329, 7.685, 20.969], [3.33, 0.684, 20.971], [2.406, 9.677, 19.11], [7.464, 2.427, 21.263], [8.555, 2.117, 12.126], [2.212, 9.434, 21.258], [7.292, 2.514, 19.173], [3.043, 0.985, 18.246], [0.843, 9.434, 22.732], [2.215, 2.433, 21.26], [3.654, 2.434, 22.789], [9.324, 6.963, 16.49], [3.134, 5.545, 14.694], [0.761, 4.963, 16.737], [1.558, 5.037, 12.55], [6.09, 9.43, 22.73], [10.052, 4.178, 22.36], [6.096, 2.43, 22.737], [6.097, 5.934, 22.736], [8.9, 9.43, 22.796], [3.33, 4.183, 20.973], [9.773, 5.709, 18.876], [8.307, 4.195, 18.607], [11.301, 4.179, 20.774], [1.704, 7.895, 18.499], [3.868, 8.548, 13.015], [2.779, 0.229, 16.471], [7.952, 4.134, 16.756], [8.501, 7.848, 15.022], [4.48, 10.187, 13.162], [1.632, 10.329, 13.703], [5.525, 1.181, 12.451], [10.583, 9.747, 13.014], [10.837, 1.85, 15.586], [5.794, 10.216, 16.812], [0.689, 6.826, 10.878], [9.847, 4.864, 12.036], [4.866, 1.548, 18.467], [10.286, 8.612, 18.538], [0.512, 6.208, 14.521], [9.816, 10.378, 19.252], [5.257, 3.333, 19.065]]}, "run_times": ["melt and quench of 2 cells with the learned potential PET-MAD, 64 runs (161 atoms): 2,930 to 5,419 s each on 4 vCPUs (AMD EPYC, Intel Xeon).", "r²SCAN relaxation, 127 runs (161 atoms): 95 to 744 s each on 16 vCPUs (AMD EPYC, Intel Xeon).", "HSE06 single point, 4 runs (161 atoms): 447 to 603 s each on 16 vCPUs (AMD EPYC, Intel Xeon)."]}